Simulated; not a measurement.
{"material": "Im-3m Mo(111) on I4/mmm TaNi₂(110)", "family": "joints between two conductors", "design": {"substrate": "TaNi2", "film": "Mo", "fit": 1}, "method": "One abrupt interface between two stoichiometric slabs in vacuum, at 0 K, with the film strained to the substrate. Indices are on the axes of each space group's standard setting. Each crystal was relaxed beforehand in r²SCAN+rVV10 in VASP. The learned potential PET-MAD ranked its faces and endings, and with D3 chose the arrangement, and but for magnetic metals and some other magnets set the film's thinning and inner displacements and each slab's far face, which DFT holds as they are. r²SCAN+rVV10 in our DFT code (PAW, 480 eV, dipole correction) relaxed up to 6 Å on each side of the interface, and the same atoms of each slab alone, for up to three pairs of endings. The values are those of the pair with the highest work of separation less the cost of its two cuts, which is the potential's less what the bare slabs gain in DFT.", "check_against_measurements": {"summary": "The works were compared with published values for 30 pairs. The 6 pairs of solid elements, whose values rest on estimated surface energies, were 0.27 J/m² off (root mean square), but the 24 of a metal on a carbide, nitride or boride, mostly measured as liquid drops and then raised by 28% (the median by which the solid metals' calculated surface energies exceed their liquids' measured surface tensions), were 1.3 J/m² too high on average, and their differences hardly beat predicting none (1.15 against 1.26 J/m²). The work functions of 41 faces, nearly all of elements, were 0.31 eV off, and 0.11 eV too low on average. Works between other compounds, and the distance, are unchecked. About a fifth of the library was added after this comparison: most of its magnets, ordered alloys and semimetals, every crystal of over 24 atoms, and those with Pr, Nd or a noble gas.", "properties": {"work of separation": {"bar": "missed, with an error in a change of 1.18 J/m², against a bar of 0.45 and 1.44 for predicting no change", "least_change_taken_as_resolved": "1.45 J/m²"}, "contact potential": {"bar": "missed, with an error in a change of 0.41 eV, against a bar of 0.30 and 0.82 for predicting no change", "least_change_taken_as_resolved": "0.45 eV"}}}, "warnings": ["Nothing tests how far the two crystals would react in time, or whether this interface could be grown. Other faces, endings or oxygen contents can give very different values."], "substrate": {"formula": "TaNi2", "space_group": "I4/mmm", "lattice_lengths_A": [3.135, 3.135, 7.807], "face": "(110)", "cells_in_the_ending": 1, "outer_planes_before_relaxing": "TaNi₂, TaNi₂ at 2.2 Å", "on_the_relaxed_bare_face": "each element's outermost atom lies at a depth of 0.0 Å for Ta and 0.1 Å for Ni", "bare_work_function_eV": 4.91}, "film": {"formula": "Mo", "space_group": "Im-3m", "lattice_lengths_A": [3.149, 3.149, 3.149], "face": "(111)", "cells_in_the_ending": 1, "outer_planes_before_relaxing": "Mo, Mo at 0.9 Å, Mo at 1.8 Å, Mo at 2.7 Å", "note": "The lattice lengths are the unstrained crystal's, and the bare levels the strained film's.", "bare_work_function_eV": 3.99}, "fit": "1 cell of Mo(111) on 1 of TaNi₂(110), with [1-10] along [1-10], in 17.3 Å² and 31 atoms; the film is strained by +1.2% and −0.4% in the plane and −0.2% along its normal", "values": {"work_of_separation_J_per_m2": 5.04, "shortest_distance_across_A": 2.29, "contact_potential_eV": -0.92}, "standard_errors": {}, "definitions": {"work_of_separation_J_per_m2": "The energy to part the interface into two relaxed slabs, with the film still strained.", "shortest_distance_across_A": "The shortest distance between an atom of the substrate and one of the film.", "contact_potential_eV": "The film's work function less the substrate's, on the bare faces that join."}, "search": ["the learned potential PET-MAD, with D3's dispersion, relaxed 32 placings, and has a work of separation of 5.34 J/m² for this one", "TaNi₂ ends, before relaxing and in one cell of its face, in TaNi₂, TaNi₂ at 2.2 Å"], "other_endings": [], "bonding": "shortest distance across 2.29 Å (Mo–Ni, the film's atom first); contacts within 1.17 times their covalent radii and 0.7 Å of both atoms' shortest: Mo–Ni 11.6 per nm² at 2.29–2.57 Å, Mo–Ta 17.3 per nm² at 2.83–3.03 Å", "structure": {"cell_A": [[4.433, 0.0, 0.0], [-2.217, 3.903, 0.0], [0.0, 0.0, 38.4]], "symbols": "Ta Ni Ni Ta Ni Ni Ta Ni Ni Ta Ni Ni Ta Ni Ni Ta Ni Ni Mo Mo Mo Mo Mo Mo Mo Mo Mo Mo Mo Mo Mo", "substrate_atoms": 18, "positions_from_the_learned_potential_A": [[2.21, 0.0, 7.56], [2.22, 2.62, 7.63], [-0.0, 1.28, 7.62], [2.21, 3.9, 9.75], [-0.01, 2.62, 9.72], [2.2, 1.28, 9.73], [2.22, 0.0, 11.95], [2.22, 2.6, 11.95], [-0.0, 1.3, 11.95], [2.14, 3.9, 14.15], [-0.15, 2.6, 14.19], [2.07, 1.3, 14.14], [2.34, 0.04, 16.37], [2.47, 2.6, 16.28], [0.15, 1.25, 16.32], [-1.31, 3.83, 19.09], [1.03, 2.5, 18.11], [3.18, 1.24, 18.57], [0.88, 2.56, 30.84], [-1.34, 3.86, 30.12], [3.09, 1.25, 29.41], [0.88, 2.55, 28.41], [-1.34, 3.86, 27.52], [3.09, 1.25, 26.63], [0.87, 2.55, 25.68], [-1.34, 3.86, 24.76], [3.09, 1.25, 23.88], [0.87, 2.55, 22.99], [-1.34, 3.86, 22.06], [3.09, 1.24, 21.18], [0.88, 2.55, 20.38]], "relaxed_positions_A": [[2.21, 0.0, 7.56], [2.22, 2.62, 7.63], [-0.0, 1.28, 7.62], [2.21, 3.9, 9.75], [-0.01, 2.62, 9.72], [2.2, 1.28, 9.73], [2.22, 0.0, 11.95], [2.22, 2.6, 11.95], [0.0, 1.3, 11.95], [2.19, 3.89, 14.15], [-0.08, 2.6, 14.19], [2.13, 1.3, 14.18], [2.42, 0.01, 16.4], [2.54, 2.59, 16.32], [0.2, 1.24, 16.3], [-1.32, 3.78, 19.05], [1.08, 2.41, 18.13], [3.21, 1.2, 18.61], [0.81, 2.6, 30.84], [-1.41, 3.9, 30.12], [3.02, 1.29, 29.41], [0.81, 2.59, 28.41], [-1.41, 3.89, 27.52], [3.02, 1.29, 26.63], [0.8, 2.59, 25.68], [-1.4, 3.88, 24.78], [3.03, 1.28, 23.9], [0.81, 2.57, 23.0], [-1.38, 3.87, 22.08], [3.04, 1.26, 21.18], [0.84, 2.55, 20.4]], "largest_force_eV_per_A": 0.029}, "run_times": ["structure search with the learned potential PET-MAD and D3 (31 atoms): 73 s on 16 vCPUs (Intel Xeon).", "r²SCAN+rVV10 relaxation of a slab in our DFT code, 3 runs (13 to 31 atoms): 21 to 46 s each on 16 vCPUs (AMD EPYC, Intel Xeon).", "r²SCAN+rVV10 single point of a slab in our DFT code, 3 runs (13 to 31 atoms): 9 to 45 s each on 16 vCPUs (AMD EPYC)."]}